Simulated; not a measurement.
{"formula": "RbCuCl2", "space_group": "R-3m", "property": "band gap under pressure", "method": {"name": "r²SCAN+rVV10, from cells of slightly less and more volume with the shape and atoms relaxed, at 0 K", "program": "dft", "known_error": "In our tests of r²SCAN on nine mostly stiff crystals without moments, the gap's dE/d ln V was on average 1.0 eV from the measured one and its dE/dP 7 meV per GPa, though a soft crystal's error per GPa can be many times that."}, "notes": ["The remaining notes are on the crystal's structure and ground state.", "r²SCAN binds monovalent Cu in halides too weakly against divalent Cu and the metal, by 0.3 to 0.5 eV for each Cu atom in our tests against measurement. So it makes the real CuCl, CuBr and CuI unstable, and halides with less Cu too stable.", "r²SCAN+rVV10 puts Cu's and Ag's filled d levels too high, so such a compound's gap is typically 1 to 2 eV too narrow, and can close."], "caution": "Some of these results are doubtful; see the notes after them.", "structure": {"cell": {"a": 4.999, "c": 21.493}, "sites": [["Rb", "3a", 0, 0, 0], ["Cu", "3b", 0, 0, 0.5], ["Cl", "6c", 0, 0, 0.4029]], "relaxed_in": "r²SCAN+rVV10", "starting_structure": "a calculated one from the Alexandria database"}, "values": {"gap_slope_with_pressure_meV_per_GPa": 73.6, "gap_slope_with_log_volume_eV": -0.72, "least_direct_gap_slope_with_log_volume_eV": -0.75, "hydrostatic_bulk_modulus_GPa": 9.7}, "ground_state": {"method": "r²SCAN+rVV10", "program": "dft", "energy_above_hull_meV_per_atom": 127, "band_gap_eV": 3.35, "magnetic_order": "none"}, "notes_on_the_results": {"notes": ["With 2% less and more volume (steps of 0.02 in ln V), and the shape and atoms relaxed, the pressure changes by +0.20 and −0.19 GPa, which is a bulk modulus of 9.7 GPa. Each 1% of volume changes a by 0.63% and c by −0.25%.", "The r²SCAN+rVV10 gap changes by +14 meV when squeezed and by −14 meV when stretched, so dE/d ln V is −0.72 eV and dE/dP is 73.6 meV per GPa.", "The least direct gap changes by +15 meV when squeezed and by −15 meV when stretched, so its dE/d ln V is −0.75 eV and its dE/dP is 77.4 meV per GPa.", "In this method a strain lowers the structure's energy, so it is mechanically unstable, and these results are for it with its symmetry kept.", "A slope of under 1 eV in the volume is within the method's error, so even its sign is unsure."]}, "run_times": {"this_property": ["r²SCAN+rVV10 relaxation in a fixed cell, 7 runs (4 atoms, 256 k-points): from 8 s (1 step) to 21 s (3 steps) on 4 vCPUs (Intel Xeon), summing to 87 s.", "r²SCAN+rVV10 single point with band energies, 3 runs (4 atoms, 108 k-points, bands at 39 k-points): 7 s each on 4 vCPUs (Intel Xeon), summing to 21 s.", "Together these used 7.2 vCPU-minutes."]}}